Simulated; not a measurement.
{"formula": "ErMgPd", "space_group": "P-62m", "property": "surface energy and work function", "of": {"face": "(0 0 0 1)", "terminations": ["Er3Pd, with Mg3Pd2 at 2.01 Å beneath it as cut", "Mg3Pd2, with Er3Pd at 2.01 Å beneath it as cut"]}, "method": {"name": "r²SCAN on a slab", "program": "our DFT code", "known_error": "In our r²SCAN tests, work functions were 0.2 eV too low on average and up to 0.7 (37 faces of 16 crystals), and five elements' mean surface energies within 21% of measurement; compounds' are untested."}, "notes": ["The surface stress is rough: in our test on one face of a metal, it went from 0.8 to 1.9 N/m with the mesh and the thickness.", "The cut breaks 19.1 Er–Mg (3.23 to 3.32 Å), 12.8 Er–Pd (3.00 Å) and 6.4 Mg–Pd (2.70 Å) bonds per nm², for the two new faces together.", "The slab's two sides differ, so its energy and stress are their means, and any pair of numbers is in the order of the terminations.", "The slab is bare and stoichiometric. A learned potential (PET-OMat) chose its cut and starting positions, from which r²SCAN relaxed it, with its middle held. A reconstruction may have been missed, and no other thickness was tried.", "The remaining notes are on the crystal's structure and ground state.", "Er is calculated as trivalent, with its 4f electrons held in the core, so their moment and levels are left out. Its PAW file is pslibrary's, regenerated with an added f projector that was set by agreement with VASP."], "structure": {"cell": {"a": 7.367, "c": 4.023}, "sites": [["Er", "3f", 0.4121, 0, 0], ["Mg", "3g", 0.755, 0, 0.5], ["Pd", "1a", 0, 0, 0], ["Pd", "2d", "1/3", "2/3", 0.5]], "relaxed_in": "r²SCAN", "starting_structure": "a calculated one from the Materials Project", "slab": {"atoms": 27, "thickness_A": 12.1, "surface_cell": {"a": 7.37, "b": 7.37, "gamma": 120.0}}}, "values": {"mean_surface_energy_J_per_m2": 1.15, "work_function_eV": [3.2, 3.48], "mean_tensile_surface_stress_averaged_over_directions_N_per_m": 0.6, "outer_atoms_move_out_from_slab_middle_A": [{"Er": -0.18, "Pd": -0.04}, {"Mg": 0.07, "Pd": -0.34}]}, "ground_state": {"method": "r²SCAN", "program": "our DFT code", "energy_above_hull_meV_per_atom": 0, "magnetic_order_without_4f_moments": "none"}, "run_times": {"this_property": ["The learned potential PET-OMat, first guess at the structure, which DFT may not use (9 atoms): 8 s on 4 vCPUs (Intel Xeon).", "The learned potential PET-OMat, screening and relaxations of candidate slabs, 3 runs (at most 112 atoms): from 20 s (1 face) to 4.3 min (10 faces) on 16 vCPUs (AMD EPYC), summing to 5.2 min.", "Our DFT code, r²SCAN relaxation in a fixed cell, 4 runs (cell with vacuum): from 23 s (18 atoms, 45 k-points, 4 steps) to 3.8 min (54 atoms, 18 k-points, 5 steps) on 16 vCPUs, summing to 5.4 min.", "Our DFT code, r²SCAN single point, 5 runs: from 38 s (27 atoms, 64 k-points, cell with vacuum) to 3.4 min (54 atoms, 42 k-points, cell with vacuum) on 16 vCPUs, summing to 6.9 min.", "Our DFT code, r²SCAN single point, 3 runs (9 atoms): from 23 s (1,088 k-points) to 79 s (1,260 k-points) on 4 vCPUs (AMD EPYC), summing to 3.0 min.", "Together these used 4.9 vCPU-hours.", "These runs were for 4 cuts of its faces together."]}}